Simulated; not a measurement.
{"formula": "Mg6ZnCrO8", "space_group": "P4/mmm", "property": "electric field gradients and quadrupole couplings", "method": {"name": "r²SCAN+U (U = 1 eV on Cr)", "program": "dft", "known_error": "In our tests on 74 crystals, none a known magnet or with a U, 83 quadrupole couplings lay typically 10% from the measured ones, but small ones can be far off, and in four salts with nearly degenerate d orbitals Fe's Mössbauer splittings were mostly 1.6 to 3 times too large."}, "notes": ["The gradients are for atoms at rest. Vzz is the tensor's principal value of largest size. A coupling is the size of eQVzz/h, for the isotope's tabulated quadrupole moment Q (Stone, IAEA, INDC(NDS)-0833, 2021). A site's number counts its element's sites in the structure's order.", "The gradients are those of the magnetic state, whose order, uneven filling of the orbitals or slight distortion can give a site a gradient or an asymmetry that the structure's symmetry forbids. Where it makes a site's atoms differ, the largest is given. An NQR line leaves out the hyperfine field of that order, which would split it.", "The remaining notes are on the crystal's structure and ground state.", "r²SCAN+U can choose the wrong magnetic order, or give one to a crystal that really has none."], "caution": "Some of these results are doubtful; see the notes after them.", "structure": {"cell": {"a": 4.263, "c": 8.395}, "sites": [["Mg", "1a", 0, 0, 0], ["Mg", "1c", 0.5, 0.5, 0], ["Mg", "4i", 0, 0.5, 0.2505], ["Zn", "1b", 0, 0, 0.5], ["Cr", "1d", 0.5, 0.5, 0.5], ["O", "2e", 0, 0.5, 0.5], ["O", "2f", 0, 0.5, 0], ["O", "2g", 0, 0, 0.247], ["O", "2h", 0.5, 0.5, 0.248]], "relaxed_in": "r²SCAN+U (U = 1 eV on Cr)", "starting_structure": "a calculated one from the Materials Project"}, "values": {"sites": {"Mg1": {"Vzz_1e21_V_per_m2": -0.53, "asymmetry": 0.0, "isotope": "25Mg", "quadrupole_coupling_size_MHz": 2.55, "highest_NQR_line_MHz": 0.764}, "Mg2": {"Vzz_1e21_V_per_m2": -0.35, "asymmetry": 0.0, "isotope": "25Mg", "quadrupole_coupling_size_MHz": 1.69, "highest_NQR_line_MHz": 0.506}, "Mg3": {"Vzz_1e21_V_per_m2": -0.41, "asymmetry": 0.16, "isotope": "25Mg", "quadrupole_coupling_size_MHz": 1.97, "highest_NQR_line_MHz": 0.587}, "Zn": {"Vzz_1e21_V_per_m2": -0.77, "asymmetry": 0.0, "Vzz_axis": "along c (towards a neighbouring O)", "isotope": "67Zn", "quadrupole_coupling_size_MHz": 2.28, "highest_NQR_line_MHz": 0.684}, "Cr": {"Vzz_1e21_V_per_m2": null}, "O1": {"Vzz_1e21_V_per_m2": -3.03, "asymmetry": 0.43, "isotope": "17O", "quadrupole_coupling_size_MHz": 1.88, "highest_NQR_line_MHz": 0.544}, "O2": {"Vzz_1e21_V_per_m2": -0.16, "asymmetry": 0.97, "isotope": "17O", "quadrupole_coupling_size_MHz": 0.099, "highest_NQR_line_MHz": 0.026}, "O3": {"Vzz_1e21_V_per_m2": 1.51, "asymmetry": 0.0, "isotope": "17O", "quadrupole_coupling_size_MHz": 0.932, "highest_NQR_line_MHz": 0.28}, "O4": {"Vzz_1e21_V_per_m2": 1.37, "asymmetry": 0.0, "isotope": "17O", "quadrupole_coupling_size_MHz": 0.845, "highest_NQR_line_MHz": 0.254}}}, "ground_state": {"method": "r²SCAN+U", "program": "dft", "energy_above_hull_meV_per_atom": 111, "magnetic_order": "ferromagnetic", "kind_of_order_is_decided_in_this_method": false}, "notes_on_the_results": {"notes": ["In 10²¹ V/m², Vzz comes out as +4.21 (asymmetry 0.00) at Cr. That isn't given as a value, since it changes much with the k-points.", "At Zn, a coarser mesh of k-points changes the gradient by 6%.", "At Mg1, Mg2, Mg3, O1, O2, O3 and O4, a coarser mesh of k-points may change the gradient by up to a quarter, or by 0.04 × 10²¹ V/m² where it is small.", "Where the asymmetry is near 1, Vzz's sign and axis say little.", "The remaining notes are on the crystal's structure and ground state.", "The magnetic order is undecided, since the lowest states are too close to rank with confidence.", "The Cr ions lie on a symmetry axis and, by a rough count from the net moment, may have their d level partly filled, and no run started from a Jahn–Teller distortion that alternates from ion to ion. So r²SCAN+U could have missed a gap that needs such a distortion, or an order of the orbitals or charges.", "The electrons with a U may settle in several states, and this is the lowest that a search found in this cell.", "The ground state's Fermi level lies about 1.6 eV above a gap of about 0.6 eV, with 1 electron between them for every 16 atoms.", "The crystal comes out as a metal with its U, which suits insulators: a U favours moments, and an order of charges or orbitals that would open a gap can be missed."]}, "run_times": {"this_property": ["r²SCAN+U single point with electric field gradients, 2 runs (16 atoms, spin-polarised): 20 s (576 k-points) and 26 s (1,210 k-points) on 16 vCPUs (AMD EPYC)."]}}